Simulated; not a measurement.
{"formula": "Na3P", "space_group": "P6_3/mmc", "property": "dielectric response", "method": {"name": "r²SCAN perturbation theory, at 0 K", "program": "dft", "known_error": "In our tests against measurements, in r²SCAN, electronic permittivities of main-group and closed-shell compounds were typically 4% too high (65 crystals), and static ones under 20 were 4% off (85, mostly measured at room temperature)."}, "notes": ["In our tests on crystals that have gaps under 1.5 eV and no Pb or Bi, the electronic permittivity was up to 40% off.", "The indices and the reflectance, at normal incidence, hold well below the gap and above the vibrations, and the polarisability is by Clausius and Mossotti's relation. A single permittivity is a mean over directions, and the single index and the reflectance follow from the mean electronic permittivity. The principal indices are listed lowest first, and the birefringence is their spread.", "Tensors have x along a and y in the plane of a and b, and a Born tensor is that of the atom at its site's listed position, with a row for each direction of the field. An element's sites are numbered in the structure's order.", "The listed frequencies are harmonic, at Γ and transverse, with each degenerate set given once. Stability away from Γ wasn't calculated."], "caution": "Some of these results are doubtful; see the notes after them.", "structure": {"cell": {"a": 4.928, "c": 8.775}, "sites": [["Na", "2b", 0, 0, 0.25], ["Na", "4f", "1/3", "2/3", 0.5804], ["P", "2c", "1/3", "2/3", 0.25]], "relaxed_in": "r²SCAN", "starting_structure": "a measured one from the Crystallography Open Database"}, "values": {"static_permittivity": 12.3, "electronic_permittivity": 6.41, "ionic_permittivity": 5.9, "refractive_index": 2.53, "principal_refractive_indices": [2.52, 2.52, 2.552], "birefringence": 0.032, "reflectance_below_the_gap": 0.188, "electronic_polarisability_Å3_per_formula_unit": 14.2, "static_permittivity_tensor": [[12.6, 0, 0], [0, 12.6, 0], [0, 0, 11.7]], "electronic_permittivity_tensor": [[6.35, 0, 0], [0, 6.35, 0], [0, 0, 6.51]], "born_charges_e": [{"site": "Na1", "mean": 0.88, "tensor": [[1.02, 0, 0], [0, 1.02, 0], [0, 0, 0.59]]}, {"site": "Na2", "mean": 0.93, "tensor": [[0.87, 0, 0], [0, 0.87, 0], [0, 0, 1.05]]}, {"site": "P", "mean": -2.74, "tensor": [[-2.76, 0, 0], [0, -2.76, 0], [0, 0, -2.69]]}], "infrared_active_frequencies_cm-1": [117, 147, 202, 236], "permittivity_that_each_adds": [0.33, 3.1, 1.39, 1.08], "other_optical_frequencies_cm-1": [89, 94, 110, 147, 152, 163, 213, 222, 226, 241], "highest_polar_longitudinal_frequency_cm-1": 275}, "ground_state": {"method": "r²SCAN", "program": "dft", "energy_above_hull_meV_per_atom": 0, "magnetic_order": "none"}, "notes_on_the_results": {"notes": ["The k-mesh may be coarse for the vibrations. It wasn't refined further, since a small error in their forces would change the static permittivity by under 4%.", "The least direct gap is only 0.98 eV in r²SCAN, whose gaps are usually too narrow, so the electronic permittivity and the figures that grow with it may be too large. In our tests r²SCAN's ε∞ was 7% above measurement in GaAs, but 29% in Cu₂O, whose band edge has d states.", "Of the 5.90 that the ions add to the mean permittivity, 3.10 comes from the vibration at 147 cm⁻¹ (kinetic energy 61% Na and 39% P), 1.39 from that at 202 cm⁻¹ (58% P and 42% Na) and 1.08 from that at 236 cm⁻¹ (70% Na and 30% P). The lowest vibration that adds 0.1 or more is at 117 cm⁻¹ (89% Na and 11% P), and adds 0.33. The polar vibrations' mean frequency, weighted by what each adds and taken over inverse squares, is 164 cm⁻¹.", "The lowest optical vibration's kinetic energy is 53% P and 47% Na, and the highest one's 68% Na and 32% P.", "The structure's symmetry forbids piezoelectricity.", "The remaining notes are on the crystal's structure and ground state.", "At its size, the gap in r²SCAN is typically 20 to 40% too narrow, by our tests, and can be under half the real one."]}, "run_times": {"this_property": ["r²SCAN DFPT Γ-point phonons, permittivity and Born charges with their ground state (8 atoms, 196 k-points, 405-point k-mesh for the density and further k-points of its own for the field's response): 70 s on 16 vCPUs (Intel Xeon)."]}}